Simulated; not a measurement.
{"formula": "Cr2MnRu", "space_group": "P4mm", "property": "electric field gradients and quadrupole couplings", "method": {"name": "r²SCAN", "program": "dft", "known_error": "In our tests on 74 crystals, none a known magnet or with a U, 83 quadrupole couplings lay typically 10% from the measured ones, but small ones can be far off, and in four salts with nearly degenerate d orbitals Fe's Mössbauer splittings were mostly 1.6 to 3 times too large."}, "notes": ["The gradients are for atoms at rest. Vzz is the tensor's principal value of largest size. A coupling is the size of eQVzz/h, for the isotope's tabulated quadrupole moment Q (Stone, IAEA, INDC(NDS)-0833, 2021). A site's number counts its element's sites in the structure's order.", "The gradients are those of the magnetic state, whose order, uneven filling of the orbitals or slight distortion can give a site a gradient or an asymmetry that the structure's symmetry forbids. Where it makes a site's atoms differ, the largest is given. An NQR line leaves out the hyperfine field of that order, which would split it.", "The remaining notes are on the crystal's structure and ground state.", "r²SCAN puts the magnetic metals Cr, Fe and Co too low in energy beside many of their compounds, so one that has been made can seem unstable, most of all where that element is among its competing phases.", "r²SCAN can give a metal moments that are too large, or that the real one lacks, and can choose the wrong order.", "r²SCAN's large moments on Cr made several metals' volumes over 5% too large in our tests."], "caution": "Some of these results are doubtful; see the notes after them.", "structure": {"cell": {"a": 2.992, "c": 6.006}, "sites": [["Cr", "1a", 0, 0, 0], ["Cr", "1b", 0.5, 0.5, 0.249], ["Mn", "1a", 0, 0, 0.497], ["Ru", "1b", 0.5, 0.5, 0.7573]], "relaxed_in": "r²SCAN", "starting_structure": "a calculated one from the Alexandria database"}, "values": {"sites": {"Cr1": {"Vzz_1e21_V_per_m2": -0.25, "asymmetry": 0.0, "isotope": "53Cr", "quadrupole_coupling_size_MHz": 0.904, "highest_NQR_line_MHz": 0.452}, "Cr2": {"Vzz_1e21_V_per_m2": -1.38, "asymmetry": 0.0, "isotope": "53Cr", "quadrupole_coupling_size_MHz": 4.99, "highest_NQR_line_MHz": 2.49}, "Mn": {"Vzz_1e21_V_per_m2": -0.08, "asymmetry": 0.0, "Vzz_axis": "along c", "isotope": "55Mn", "quadrupole_coupling_size_MHz": 0.671, "highest_NQR_line_MHz": 0.201}, "Ru": {"Vzz_1e21_V_per_m2": -3.77, "asymmetry": 0.0, "isotope": "101Ru", "quadrupole_coupling_size_MHz": 41.9, "highest_NQR_line_MHz": 12.6}}}, "ground_state": {"method": "r²SCAN", "program": "dft", "energy_above_hull_meV_per_atom": 83, "magnetic_order": "ferrimagnetic"}, "notes_on_the_results": {"notes": ["By Löwdin's projections, Mn's d orbitals hold 5.55 electrons, and dxy + dx²−y² − (dxz + dyz)/2 − dz² is 0.00, with z along the axis of Vzz. These counts move charge from anions to cations, so they compare only between sites with like neighbours, and to about 0.03 electron. A positive imbalance makes Vzz more positive, but uneven p orbitals, which aren't counted, often outweigh it.", "At Cr1, Cr2 and Ru, a coarser mesh of k-points may change the gradient by up to a quarter, or by 0.04 × 10²¹ V/m² where it is small."]}, "run_times": {"this_property": ["r²SCAN single point with electric field gradients, 2 runs (4 atoms, spin-polarised): 70 s (7,056 k-points) and 2.9 min (17,576 k-points) on 16 vCPUs (Intel Xeon).", "r²SCAN single point (4 atoms, 3,872 k-points, spin-polarised): 3.5 min on 4 vCPUs (Intel Xeon).", "Together these used 79 vCPU-minutes."]}}